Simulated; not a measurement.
{"formula": "In0.25Ga0.75N", "space_group": "P6_3mc", "property": "random alloy", "of": {"alloy": "In1-xGaxN", "x": 0.75}, "method": {"name": "r²SCAN on a special quasirandom cell of 120 atoms, at 0 K and without the entropy of mixing; the gap is HSE06's without spin–orbit coupling, self-consistent on one k-point, plus what a dense mesh adds in the end members, and with degenerate band edges averaged", "program": "The DFT code, and icet 4.0 for the arrangement", "known_error": "In our tests on 14 alloys of tetrahedral semiconductors, the gap (with spin–orbit coupling, where that was calculated) was on average 0.2 eV narrower than the measured one (mostly at low temperature); and two nitrides' bowing was on average 0.4 eV too small."}, "notes": ["The distances are means over each shared site's 4 nearest atoms."], "structure": {"cell": {"a": 3.273, "c": 5.317}, "sites": [[{"In": 0.25, "Ga": 0.75}, "2b", "1/3", "2/3", 0], ["N", "2b", "1/3", "2/3", 0.3774]], "relaxed_in": "r²SCAN", "starting_structure": "one between the relaxed InN and GaN, both begun in the structure of InN, which is a measured one from the Crystallography Open Database"}, "values": {"band_gap_eV": 2.32, "band_gap_with_spin_orbit_eV": 2.32, "gap_type": "direct", "valence_top_at": "Γ", "conduction_bottom_at": "Γ", "bowing_at_this_x_eV": 1.35, "end_members_gaps_in_this_structure_eV": {"InN": 0.67, "GaN": 3.2}, "mixing_energy_meV_per_atom": 36.1, "interaction_parameter_eV_per_shared_site": 0.386, "formation_energy_eV_per_atom": -0.479, "density_g_per_cm3": 6.4, "volume_Å3_per_atom": 12.33, "volume_above_vegards_law_percent": -0.1, "mean_nearest_neighbour_distances_Å": {"In–N": 2.13, "Ga–N": 1.96}}, "measured": ["Measured on InGa3N4 (alloy, P63mc): band gap 2.55 eV (film, 105 nm, 295 K, optical transmission).", "Measured on In0.25Ga0.75N (alloy, wurtzite, P63mc): band gap 2.71 eV (film, spectroscopic ellipsometry)."], "ground_state": {"method": "r²SCAN", "program": "dft", "energy_above_hull_meV_per_atom": 36}, "notes_on_the_results": {"notes": ["The structure is the supercell's average, in InN's symmetry, and the atoms lie up to 0.25 Å from its sites. A learned potential took the relaxation's first steps, and DFT finished it.", "The formation energy is relative to α-Ga, tetragonal In and N₂ molecules.", "Another structure of this formula, one from the Materials Project in space group P3m1, lies 28 meV per atom above the crystal."]}, "run_times": {"this_property": ["r²SCAN single point, 7 runs (4 atoms): from 2 s (600 k-points, light settings) to 6 s (196 k-points, spin-polarised) on 4 vCPUs, summing to 28 s.", "r²SCAN relaxation, 2 runs (4 atoms): 2 s (245 k-points, 3 steps) and 13 s (847 k-points, 4 steps) on 4 vCPUs.", "r²SCAN relaxation, 2 runs: 10 s (4 atoms, 4,332 k-points, 2 steps) and 6.6 min (120 atoms, 2×2×2 k-mesh, 4 steps) on 16 vCPUs (Intel Xeon).", "r²SCAN single point with band energies, 6 runs (4 atoms): from 1 s (245 k-points, bands at 3 k-points) to 9 s (847 k-points, bands at 300 k-points) on 4 vCPUs, summing to 19 s.", "r²SCAN single point with band energies (120 atoms, 1 k-point, bands at 1 k-point): 31 s on 16 vCPUs (AMD EPYC).", "The learned potential PET-MAD, relaxations of the shaken end members, with the choice of their supercell (120 atoms): 82 s on 4 vCPUs (AMD EPYC).", "HSE06 single point with band energies, 4 runs (4 atoms, bands at 1 k-point): from 10 s (320 k-points) to 13 s (30 k-points) on 16 vCPUs (AMD EPYC), summing to 47 s.", "icet and the learned potential PET-MAD, search for a special quasirandom structure, and its relaxation to start DFT from (120 atoms): 35 s on 4 vCPUs (Intel Xeon).", "r²SCAN+SOC single point with band energies, 2 runs (4 atoms, 30 k-points, bands at 1 k-point): 5 to 6 s each on 4 vCPUs (AMD EPYC).", "HSE06 single point with unfolded bands (120 atoms, 1 k-point, bands at 1 k-point): 8.8 min on 16 vCPUs (AMD EPYC).", "Together these used 4.7 vCPU-hours.", "Its runs, timed or not, include those on its pure end members."]}}